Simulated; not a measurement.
{"formula": "CaLaAgSi3", "space_group": "Fmmm", "property": "Bader charges", "method": {"name": "r²SCAN, with Bader's analysis of the density", "program": "our DFT code", "known_error": "In our tests on over 100 crystals, our DFT code's and VASP's mean charges of an element differed by 0.01 e in the median, and by about 0.3 e at most, in perchlorates, where our DFT code's match a calculation with all the electrons."}, "notes": ["A Bader charge is not an oxidation state: in a salt it's usually smaller, and in an alloy it also counts how the atoms share the space.", "Our own script averages the atoms' charges, and gives any maximum of the density on a bond between two like atoms of a non-metal or metalloid to those atoms.", "Electrons between the atoms, as in an electride, count as an atom's unless the density has a maximum there."], "values": {"mean_charges_e": {"Ca": 1.42, "La": 1.46, "Ag": -0.82, "Si": -0.69}, "mean_basin_volumes_Å3": {"Ca": 14.6, "La": 22.7, "Ag": 25.4, "Si": 23.3}}, "structure": {"cell": {"a": 8.336, "b": 8.784, "c": 14.483}, "sites": [["Ca", "8f", 0.25, 0.25, 0.25], ["La", "8h", 0, 0.2443, 0], ["Ag", "8i", 0, 0, 0.3302], ["Si", "8i", 0, 0, 0.1618], ["Si", "16n", 0.2464, 0, 0.0814]], "relaxed_in": "r²SCAN", "starting_structure": "a calculated one from the Open Quantum Materials Database"}, "ground_state": {"method": "r²SCAN", "program": "our DFT code", "energy_above_hull_meV_per_atom": 0, "magnetic_order": "none"}, "run_times": {"this_property": ["Our DFT code, r²SCAN single point with Bader charges (12 atoms, 360 k-points): 10 s on 16 vCPUs (AMD EPYC)."]}}